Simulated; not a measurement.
{"formula": "Rb2Na3ReO6", "space_group": "C2/m", "property": "point defect", "of": {"defect": "N on O's site", "site": ["O", "8j", 0.2179, 0.371, 0.6952]}, "method": {"name": "HSE06 supercell at one k-point, with the atoms held where r²SCAN left them after a search in PBEsol, and corrected for its size", "program": "VASP 6.6.1, with our DFT code for the band gap and the permittivities, our DFT code for the search for higher spins, and pydefect 0.10.1 for the correction"}, "notes": ["Only the nearest neighbours are listed, so longer bonds may be left out.", "The remaining notes are on the crystal's structure and ground state.", "The gap in r²SCAN is typically 20 to 30% too narrow, by our tests."], "caution": "Some of these results are doubtful; see the notes after them.", "values": {"host_band_gap_eV": 3.54, "stable_charges": [3, 2, 1, 0, -1], "transition_levels": [{"charges": "+3/+2", "above_valence_band_eV": null, "below_conduction_band_eV": null}, {"charges": "+2/+1", "above_valence_band_eV": 1.69, "below_conduction_band_eV": 1.85}, {"charges": "+1/0", "above_valence_band_eV": 2.09, "below_conduction_band_eV": 1.45}, {"charges": "0/-1", "above_valence_band_eV": 2.13, "below_conduction_band_eV": 1.41}]}, "structure": {"cell": {"a": 5.78, "b": 10.392, "c": 6.466, "beta": 115.15}, "sites": [["Rb", "4g", 0, 0.3251, 0], ["Na", "2a", 0, 0, 0], ["Na", "4h", 0, 0.1659, 0.5], ["Re", "2d", 0, 0.5, 0.5], ["O", "4i", 0.3033, 0, 0.6673], ["O", "8j", 0.2179, 0.371, 0.6952]], "relaxed_in": "r²SCAN", "starting_structure": "a calculated one from the Open Quantum Materials Database"}, "ground_state": {"method": "r²SCAN", "program": "our DFT code", "energy_above_hull_meV_per_atom": 43, "magnetic_order": "none"}, "notes_on_the_results": {"notes": ["Charges from +3 to −1 were calculated, in a supercell of 48 atoms whose images lie 9.6 Å apart. There, at one mean-value k-point, away from Γ, VASP relaxed 16 defect structures with PBEsol, and then, with r²SCAN, the best at each charge that the defect held. A relaxation stops, often at its first step in the second functional, once it is predicted to gain under 4 meV more in the first or 8 meV in the second, and that gain is counted. One that runs out of steps may have up to 50 meV left. The size correction (after Kumagai and Oba) uses a static permittivity of 10.0 to 17.6 by axis. Of two sites it is on the one that is lowest at a charge of −1, by 0.12 eV in PBEsol. Its other charges were started only there, and on another site its levels may differ.", "VASP then ran HSE06 on five of the defect's structures and on the perfect cell, with the atoms held. Those are the states that were stable in r²SCAN or might become so, and the hybrid hasn't tested any other charge. The valence-band top is the perfect cell's highest level, moved by r²SCAN's step from its k-point to the true top, and the gap of 3.5 eV is HSE06's by our DFT code. These values leave out spin–orbit coupling, which narrows the ground state's gap by 0.05 eV.", "As the Fermi level rises through the gap, the defect's charge goes from +3 to +2, then +1, then 0, then −1. (+2/+1) lies 1.69 eV above the valence-band top and 1.85 eV below the conduction-band bottom. (+1/0) lies 2.09 eV above the valence-band top and 1.45 eV below the conduction-band bottom. (0/−1) lies 2.13 eV above the valence-band top and 1.41 eV below the conduction-band bottom.", "At a charge of −1, it has 1 Re at 1.78 Å, 3 Na at 2.41 to 2.54 Å and 2 Rb at 2.81 to 2.84 Å, where O had 1 Re at 1.90 Å, 3 Na at 2.37 to 2.52 Å and 2 Rb at 2.79 to 2.82 Å. At a charge of 0, with one unpaired electron and 69% of the atoms' spin on one O, it has 1 Re at 1.73 Å, 3 Na at 2.44 to 2.57 Å and 2 Rb at 2.79 to 2.83 Å, where O had 1 Re at 1.90 Å, 3 Na at 2.37 to 2.52 Å and 2 Rb at 2.79 to 2.82 Å. At a charge of +1, it has 1 O at 1.46 Å, 1 Re at 1.88 Å and 1 Na at 2.46 Å, where O had 1 Re at 1.90 Å, 3 Na at 2.37 to 2.52 Å and 2 Rb at 2.79 to 2.82 Å (of which 2 Rb are now 3.20 to 3.38 Å away and 2 Na are now 2.59 to 2.74 Å away), and lies 0.6 Å off the site. At a charge of +2, with one unpaired electron and 59% of the atoms' spin on one N, it has 1 O at 1.34 Å, 1 Re at 2.04 Å and 1 Na at 2.32 Å, where O had 1 Re at 1.90 Å, 3 Na at 2.37 to 2.52 Å and 2 Rb at 2.79 to 2.82 Å (of which 2 Rb are now 3.39 to 3.72 Å away and 2 Na are now 2.81 to 3.34 Å away), and lies 0.9 Å off the site. At a charge of +3, it has 1 O at 1.22 Å, 1 Re at 2.06 Å and 1 Na at 2.53 Å, where O had 1 Re at 1.90 Å, 3 Na at 2.37 to 2.52 Å and 2 Rb at 2.79 to 2.82 Å (of which 2 Rb are now 3.69 to 3.82 Å away and 2 Na are now 2.89 to 3.64 Å away), and lies 1.1 Å off the site, and one Na atom has moved 0.9 Å off its site.", "Where a closed shell's last filled and first empty orbitals lay close in energy and were at least partly localised, our DFT code relaxed it in r²SCAN both without spin and as a triplet. For the charge of +3, where they lay 0.78 eV apart, the triplet lies 0.35 eV higher than the closed shell. Our DFT code then ran HSE06 on both spins, each held at its own structure in r²SCAN. In HSE06 the triplet at +3 is 0.37 eV higher than the closed shell. No state with opposed spins and no net moment was sought.", "At a charge of −1, HSE06 leaves a force of 1.3 eV/Å, net of any in the perfect cell, on an atom, so that state might gain up to some tenths of an eV by relaxing.", "That near the valence-band top, and at so high a charge, (+3/+2) may not lie in the gap at all, given the error of the correction for the cell's size.", "The charge 0 is stable by only 0.02 eV, which is within this method's error, so it may not be stable at all. In the study in r²SCAN, the last hole at a charge of +3 is bound hardly more deeply, if at all, than one that traps itself in the perfect crystal, which gains 1.04 eV with its self-interaction avoided. So it may belong or pass to the host, and that charge may not be stable. HSE06 often makes so wide a gap too narrow, by a few tenths of an eV or, in the widest, by over 2 eV, so levels may lie further from one edge or both than is given, and one just inside the true gap may be missed.", "With two or more holes, this defect may have a lower structure than the search found, since the atoms around it can then bond or move in more ways than were tried. So the values that this is likeliest to change aren't given, and the others are for the structures that were found."], "on_the_method": {"known_error": "Only two deep acceptors' levels were checked, which were 0.06 and 0.13 eV deeper than measured."}}, "run_times": {"this_property": ["Our DFT code, r²SCAN single point (12 atoms, 4×4×4 k-mesh): 11 s on 4 vCPUs (Intel Xeon).", "Our DFT code, HSE06 single point (12 atoms, 4×4×4 k-mesh): 22 s on 16 vCPUs (AMD EPYC).", "Our DFT code, r²SCAN single point with band energies (12 atoms, 5×5×5 k-mesh, bands at 4 k-points): 13 s on 4 vCPUs (Intel Xeon).", "Our DFT code, r²SCAN DFPT Γ-point phonons, permittivity and Born charges with their ground state (12 atoms, 100 k-points, further k-points of its own for the field's response): 41 s on 16 vCPUs (Intel Xeon).", "pydefect, finite-size charge corrections, 23 runs: 2 to 3 s each on 4 vCPUs, summing to 53 s.", "Our DFT code, r²SCAN relaxation of a supercell's atoms, to compare its spins, 2 runs (48 atoms, 1 k-point): 96 s (4 steps) and 4.2 min (spin-polarised, 6 steps) on 4 vCPUs (Intel Xeon).", "Our DFT code, HSE06 single point of a supercell, to compare its spins, 2 runs (48 atoms, 1 k-point): 63 s and 2.5 min (spin-polarised) on 4 vCPUs (Intel Xeon).", "Its runs, timed or not, include those on the perfect crystal, and the semilocal search for the defect's structures."]}}